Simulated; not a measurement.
{"formula": "C8H10Cl2MnN4O2", "space_group": "C2/c", "property": "band gap and magnetic moments under pressure", "method": {"name": "r²SCAN+rVV10, from cells of slightly less and more volume with the shape and atoms relaxed, at 0 K", "program": "dft", "known_error": "In our tests of r²SCAN on nine mostly stiff crystals without moments, the gap's dE/d ln V was on average 1.0 eV from the measured one and its dE/dP 7 meV per GPa, though a soft crystal's error per GPa can be many times that, and those tests say nothing of a magnet's slopes."}, "notes": ["Its molecules, chains or layers are only weakly bound to one another, so the modulus, and any slope per GPa, is rough.", "The remaining notes are on the crystal's structure and ground state.", "Without a U, the gap in r²SCAN+rVV10 of a compound with moments on an open d shell can be several times too narrow.", "r²SCAN+rVV10 can choose the wrong magnetic order, or give one to a crystal that really has none."], "caution": "Some of these results are doubtful; see the notes after them.", "structure": {"cell": {"a": 17.497, "b": 7.918, "c": 9.915, "beta": 123.67}, "sites": [["Mn", "4e", 0, 0.2191, 0.25], ["C", "8f", 0.0443, 0.0375, 0.5632], ["C", "8f", 0.1612, 0.2192, 0.631], ["C", "8f", 0.1628, 0.0488, 0.8279], ["C", "8f", 0.206, 0.1691, 0.7914], ["O", "8f", 0.0774, 0.2726, 0.9482], ["N", "8f", 0.0815, 0.0165, 0.2139], ["N", "8f", 0.0806, 0.1524, 0.5159], ["H", "8f", 0.0757, 0.3571, 0.8754], ["H", "8f", 0.0803, 0.3383, 0.0338], ["H", "8f", 0.1894, 0.3132, 0.5907], ["H", "8f", 0.1939, 0.0023, 0.9504], ["H", "8f", 0.2273, 0.2804, 0.1163], ["Cl", "8f", 0.1146, 0.4212, 0.2806]], "relaxed_in": "r²SCAN+rVV10", "starting_structure": "a measured one from the Crystallography Open Database"}, "values": {"gap_slope_with_pressure_meV_per_GPa": -46.6, "gap_slope_with_log_volume_eV": 0.8, "least_direct_gap_slope_with_log_volume_eV": 0.8, "log_moment_slope_with_log_volume": 0.02, "hydrostatic_bulk_modulus_GPa": 17.1}, "ground_state": {"method": "r²SCAN+rVV10", "program": "dft", "energy_above_hull_meV_per_atom": 200, "band_gap_eV": 1.39, "magnetic_order": "antiferromagnetic"}, "notes_on_the_results": {"notes": ["With 2% less and more volume (steps of 0.02 in ln V), and the shape and atoms relaxed, in the same magnetic order, the pressure changes by +0.37 and −0.31 GPa, which is a bulk modulus of 17.1 GPa. Each 1% of volume changes a by 0.47%, b by 0.29% and c by 0.24%, and the angles too.", "The r²SCAN+rVV10 gap changes by −17 meV when squeezed and by +14 meV when stretched, so dE/d ln V is 0.80 eV and dE/dP is −46.6 meV per GPa.", "The gap stays direct, so the least direct gap has nearly the same slope.", "The integral of the spin density's size, which is 0.18 μB per atom, changes by −0.05% when squeezed and by +0.04% when stretched, so d ln m/d ln V is 0.02.", "A slope of under 1 eV in the volume is within the method's error, so even its sign is unsure.", "The remaining notes are on the crystal's structure and ground state.", "Its volume ends 6% smaller than in the measured structure from which it began. The calculation leaves out thermal and zero-point expansion."]}, "run_times": {"this_property": ["r²SCAN+rVV10 relaxation in a fixed cell, 9 runs (54 atoms, 72 k-points, spin-polarised): from 80 s (3 steps) to 3.4 min (7 steps) on 16 vCPUs (AMD EPYC), summing to 20 min.", "r²SCAN+rVV10 single point with band energies, 3 runs (54 atoms, 72 k-points, bands at 27 k-points, spin-polarised): 58 to 64 s each on 16 vCPUs (AMD EPYC), summing to 3.1 min.", "Together these used 6.2 vCPU-hours."]}}